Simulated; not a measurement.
{"formula": "Ru2TiSn", "space_group": "Fm-3m", "property": "point defect", "of": {"defect": "Ru vacancy"}, "method": {"name": "r²SCAN supercell at one k-point, searched from several starting structures in PBEsol, corrected for its size, and set against HSE06's band edges", "program": "VASP 6.6.1, with our DFT code for the band edges and the permittivity, and pydefect 0.10.1 for the correction"}, "notes": ["Charges from +2 to −2 were calculated, in a supercell of 52 atoms whose images lie 9.9 Å apart. There, at one mean-value k-point, away from Γ, VASP relaxed eight defect structures with PBEsol, and then, with r²SCAN, the best at each charge that the defect held. A relaxation stops, often at its first step in the second functional, once it is predicted to gain under 4 meV more in the first or 8 meV in the second, and that gain is counted. One that runs out of steps may have up to 50 meV left. The size correction (after Kumagai and Oba) uses a static permittivity of 58, from our DFT code's perturbation theory with r²SCAN. That functional gives this crystal a direct gap of only 0.23 eV, so the permittivity is a rough one, from a coarse k-mesh that avoids the points of high symmetry.", "The remaining notes are on the crystal's structure and ground state.", "In an intermetallic compound, boride, carbide or silicide of a transition metal, the gap in r²SCAN can be too wide as well as too narrow."], "caution": "Some of these results are doubtful; see the notes after them.", "structure": {"cell": {"a": 6.252}, "sites": [["Ru", "8c", 0.25, 0.25, 0.25], ["Ti", "4a", 0, 0, 0], ["Sn", "4b", 0.5, 0.5, 0.5]], "relaxed_in": "r²SCAN", "starting_structure": "a calculated one from the Materials Cloud three-dimensional crystals database, as copied in the data set Massive Atomic Diversity"}, "values": {"host_band_gap_eV": 0.67, "stable_charges": [-1, -2], "further_charges_may_be_stable": true, "transition_levels": [{"charges": "-1/-2", "above_valence_band_eV": null, "below_conduction_band_eV": null}], "formation_energy_with_fermi_level_at_valence_band_top_eV": {"-1": null, "-2": 0.01}, "formation_energy_with_fermi_level_in_mid_gap_eV": -0.66, "growth_for_these_energies": {"favours_the_defect": "most", "chemical_potentials_from_elements_at_0_K_eV": {"Ru": -0.91}, "in_equilibrium_with": ["elemental Sn", "solid TiRu from the Materials Project"]}, "opposite_growth": {"chemical_potentials_from_elements_at_0_K_eV": {"Ru": 0.0}, "in_equilibrium_with": ["elemental Ru"], "adds_to_formation_energy_eV": 0.91}}, "ground_state": {"method": "r²SCAN", "program": "our DFT code", "energy_above_hull_meV_per_atom": 0, "magnetic_order": "none"}, "notes_on_the_results": {"notes": ["Aligned by the mean electrostatic potential, HSE06's valence-band top lies 0.22 eV below r²SCAN's, and its conduction-band bottom 0.29 eV above r²SCAN's, whose gap is 0.16 eV with the supercell's settings. These values leave out spin–orbit coupling, which hardly changes the ground state's gap. Unless it is said below, a deep level stays put while those edges move, so its depth changes by that edge's shift.", "The level (−1/−2) isn't settled: at a charge of −1, its hole might trap itself in so polar a crystal, and no distortion that would trap it was calculated. It isn't known whether the defect can turn positive.", "At a charge of −2, its 4 nearest Ti (at first 2.71 Å away) move by under 0.05 Å on average, its 4 nearest Sn (at first 2.71 Å away) move about 0.15 Å inwards, and its 6 nearest Ru (at first 3.13 Å away) move about 0.05 Å outwards.", "These further numbers aren't settled. With a calculated band mass of 0.27 free-electron masses, a hydrogen-like model would bind the hole at a charge of −1 by under 0.01 eV.", "Whether a charge more positive than −1 is stable isn't known, since that turns on an energy that this method can't give.", "These numbers aren't settled, and are only for information. With the Fermi level at the valence-band top, the formation energy came out at 0.00 eV or less at a charge of 0 and 0.00 eV or less at −1. A bound isn't a run's energy, but that of the next charge with a weakly bound carrier added.", "With the Fermi level less than 0.67 eV below the conduction-band bottom its energy is below zero, so it would form until it had pushed the Fermi level back."], "on_the_method": {"known_error": "This sort of defect wasn't checked systematically, but donors' levels deeper than 0.1 eV were 0.4 eV from measured ones on average, and anion vacancies' 0.6 eV; formation energies were 0.5 eV off for Schottky and Frenkel pairs, nearly all in halides, and a like calculation of neutral oxygen vacancies was 0.8 eV off."}}, "run_times": {"this_property": ["Our DFT code, r²SCAN single point (4 atoms, 5×5×5 k-mesh): 4 s on 4 vCPUs (Intel Xeon Platinum 8259CL).", "Our DFT code, HSE06 single point (4 atoms, 6×6×6 k-mesh): 9 s on 16 vCPUs (AMD EPYC).", "Our DFT code, HSE06 single point with band energies (4 atoms, 6×6×6 k-mesh, bands at 2 k-points): 22 s on 16 vCPUs (AMD EPYC).", "Our DFT code, r²SCAN single point with band energies (4 atoms, 7×7×7 k-mesh, bands at 4 k-points): 4 s on 4 vCPUs (AMD EPYC).", "Our DFT code, r²SCAN DFPT permittivity and Born charges with their ground state (4 atoms, 5×5×5 k-mesh): 42 s on 4 vCPUs (AMD EPYC).", "Our DFT code, r²SCAN DFPT Γ-point phonons with their ground state (4 atoms, 5×5×5 k-mesh): 69 s on 4 vCPUs (AMD EPYC).", "pydefect, finite-size charge corrections, 7 runs: 2 to 4 s each on 4 vCPUs (Intel Xeon), summing to 20 s.", "Its runs, timed or not, include those on the perfect crystal, and any on an element, but not those behind its hull of competing phases."]}}